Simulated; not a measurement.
{"title": "Cd dissolved in W", "series": ["Cd in elemental metals, on the host's site", "Guests in W, on the host's site"], "method": "Plane-wave PAW DFT in our DFT code, in a neutral periodic cell of the ideal crystal, of fixed size, at 0 K, with no zero-point energy or spin–orbit coupling. The learned potential PET-OMat-S 1.0 proposed starting structures, and gives none of the values. r²SCAN relaxed them with quicker settings: a 2×2×2 k-mesh, a smearing of 0.2 eV, coarser grids, larger cores for a host's late metals, and plane waves that fade out around 390 eV. r²SCAN's energies are single points at those structures, on a 5×5×5 mesh (interpolated from a coarser one) with that cutoff at 390 eV and a search for lower electronic and magnetic states, and are extrapolated from a smearing of 0.1 eV to none. PBEsol, RPBE and optB86b-vdW gave single points on the coarse mesh, with spin only where r²SCAN has moments and with those structures stretched to each one's own lattice, and take r²SCAN's correction for the mesh.", "definitions": "A solution energy is that of putting one guest atom in the crystal, and is positive where that costs energy. The guest comes from hexagonal close-packed Cd. A removed host atom joins the host. A relaxation volume is by how much the defect would swell a free crystal, from the cell's pressure. The strain energy is roughly what that swelling would take off the solution energy, and hasn't been taken off. A route's highest saddle includes the making of any vacancy, and so is its activation energy in equilibrium, along its easiest direction. Routes and sites that aren't listed aren't compared, and may be lower.", "known_errors": "These solution energies haven't been checked against measurements. In metals, solutes' activation energies by vacancies were on average 6% off the measured ones, and their differences 74%. That misses our mark for the differences. In tests, a final mesh 1.6 times as dense moved 9 solution energies by 0.03 eV on average (0.9% of their size, and 0.06 eV at most). Cells of twice the size moved 15 solution energies by 0.05 eV on average (1.4% of their size, and 0.19 eV at most). VASP in our DFT code's place moved 9 solution energies by 0.01 eV on average (0.3% of their size, and 0.03 eV at most).", "host": {"name": "W", "structure": "body-centred cubic", "space_group": "Im-3m (229)", "r²SCAN lattice constants, Å": [3.169, 3.169, 3.169], "r²SCAN bulk modulus, GPa": 319, "supercell": "108 sites, at least 13.44 Å from their images"}, "sites": {"on the W site": {"solution energy, eV": {"r²SCAN": 2.38, "PBEsol": 2.24, "RPBE": 2.42, "optB86b-vdW": 2.25}, "agreement": "r²SCAN, PBEsol, RPBE and optB86b-vdW put it from 2.24 to 2.42 eV, a spread of 8% of r²SCAN's value.", "in r²SCAN": {"guest's nearest atoms' distances, Å": {"W": [2.8, 2.8, 2.8, 2.8, 2.8, 2.8, 2.8, 2.8, 3.14, 3.14, 3.15, 3.15, 3.15, 3.15]}, "guest's Bader charge, e": -0.13, "guest's Bader volume, Å³": 15.0, "guest's moment, μB": 0.0, "relaxation volume, Å³": 2.8, "those distances in the perfect crystal, Å": {"W": [2.74, 2.74, 2.74, 2.74, 2.74, 2.74, 2.74, 2.74, 3.17, 3.17, 3.17, 3.17, 3.17, 3.17]}, "guest's distance from the site, Å": 0.0, "largest move of a host atom, Å": 0.06, "strain energy of the fixed cell, eV": 0.0, "atoms around the guest (x y z from it, Å)": "W 1.62 -1.62 -1.62; W -1.62 -1.62 -1.62; W 1.62 -1.62 1.62; W -1.62 -1.62 1.62; W -1.62 1.62 -1.62; W 1.62 1.62 -1.62; W -1.62 1.62 1.62; W 1.62 1.62 1.62; W 3.14 0.00 0.00; W -3.14 0.00 0.00; W 0.00 -3.14 0.00; W 0.00 0.00 -3.15; W 0.00 0.00 3.15; W 0.00 3.15 0.00"}}}, "compared": {"each route's highest saddle over the guest on its lowest site, eV": {"by vacancies": {"r²SCAN": 4.99, "PBEsol": 4.72, "RPBE": 4.45, "optB86b-vdW": 4.56}}}, "run_times": ["r²SCAN relaxation of the perfect supercell, in our DFT code (108 atoms): 88 s on 16 vCPUs (AMD EPYC).", "r²SCAN single points at the full cutoff, on the fine mesh with a search for lower electronic states, and on the coarse mesh, in our DFT code (108 atoms): 677 s on 16 vCPUs (AMD EPYC).", "single points in PBEsol, RPBE, optB86b-vdW, in our DFT code (108 atoms): 211 s on 8 vCPUs (AMD EPYC).", "relaxations of a reference crystal or molecule in each functional, in our DFT code, 4 runs (1 to 2 atoms): 4 to 20 s each on 8 vCPUs (AMD EPYC, AMD EPYC 9755, Intel Xeon 6975P-C).", "a search for single sites' forms with the learned potential PET-OMat-S 1.0, which only proposes structures (108 atoms): 42 s on 4 vCPUs (AMD EPYC).", "r²SCAN relaxations of one site, in our DFT code (108 atoms): 142 s on 8 vCPUs (AMD EPYC 9755).", "r²SCAN single points at the full cutoff, on the fine mesh with a search for lower electronic states, and on the coarse mesh, in our DFT code (108 atoms): 47 s on one H100.", "single points in PBEsol, RPBE, optB86b-vdW, in our DFT code (108 atoms): 12 s on one H100."]}